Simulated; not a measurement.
{"formula": "TaNbNi14", "space_group": "P4/mmm", "property": "magnetic ground state among collinear orders", "method": {"name": "r²SCAN", "program": "dft", "known_error": "On metals of V to Ni other than oxides and halides in our tests, it told rightly whether a magnet has a net moment or is an antiferromagnet in 82 of 96, made strong magnets' net moments 14% too large on average, and gave moments to 13 of 22 that have no magnetic order. Its competing phases and elements may have used any of our builds. Put on one zero, their energies agreed within 0.13 meV per atom in nine of ten, but about one magnetic run in fifty ended in another state."}, "notes": ["The moments are spins alone, and a site's is that within a sphere whose radius is about 0.4 of its atom's shortest bond.", "A label such as Ni1 counts that element's sites, in the structure's order.", "The values with spin–orbit coupling rest on a further run, with no atom moved and the spins started along c. All the others leave it out.", "Moments that are too large can reverse the polarisation's sign, as they do in iron.", "In our tests r²SCAN made most magnetic metals' net moments too large, a few by over half. A weak moment can be several times too large, and even a large one may not be real."], "caution": "Some of these results are doubtful; see the notes after them.", "values": {"magnetic_order": "ferromagnetic", "kind_of_order_is_decided_in_this_method": false, "net_moment_μB_per_formula_unit": 4.74, "magnetisation_T": 0.31, "site_moments_μB": {"Ta": -0.06, "Nb": -0.09, "Ni1": 0.94, "Ni2": 0.97, "Ni3": [0.73, 0.63], "Ni5": 0.28}, "spin_polarisation_at_fermi_level_percent": -81, "with_spin_orbit": {"sizes_of_spin_moments_μB": {"Ni": {"from": 0.02, "to": 0.95}}, "net_spin_moment_μB_per_formula_unit": 4.63}, "without_it_on_the_same_k_points": {"sizes_of_spin_moments_μB": {"Ni": {"from": 0.02, "to": 0.96}}, "net_spin_moment_μB_per_formula_unit": 4.65}, "list_of_orders": [{"order": "parallel spins with another filling of the orbitals", "energy_meV_per_magnetic_atom": -8.1}, {"order": "parallel spins", "energy_meV_per_magnetic_atom": 0}, {"order": "spins opposed in none of the Ni1–Ni5 pairs at 2.47 Å, none of the Ni1–Ni3 pairs at 2.53 Å, none of the Ni1–Ni2 pairs at 3.58 Å, all of the Ni5–Ni5 pairs at 3.64 Å and all of the Ni1–Ni1 pairs at 7.03 Å", "energy_meV_per_magnetic_atom": 1.5}, {"order": "spins opposed in all of the Ni1–Ni5 pairs at 2.47 Å, all of the Ni1–Ni3 pairs at 2.53 Å, all of the Ni1–Ni2 pairs at 3.58 Å, all of the Ni5–Ni5 pairs at 3.64 Å and all of the Ni1–Ni1 pairs at 7.03 Å (0.2 to 1.0 μB on Ni)", "energy_meV_per_magnetic_atom": 46}]}, "structure": {"cell": {"a": 5.066, "c": 7.045}, "sites": [["Ta", "1a", 0, 0, 0], ["Nb", "1c", 0.5, 0.5, 0], ["Ni", "1b", 0, 0, 0.5], ["Ni", "1d", 0.5, 0.5, 0.5], ["Ni", "2e", 0, 0.5, 0.5], ["Ni", "2f", 0, 0.5, 0], ["Ni", "8r", 0.2498, 0.2498, 0.2586]], "relaxed_in": "r²SCAN", "starting_structure": "a calculated one from the Alexandria database"}, "ground_state": {"method": "r²SCAN", "program": "dft", "energy_above_hull_meV_per_atom": 33}, "notes_on_the_results": {"notes": ["By their coarse meshes of k-points, the list's energies can be several meV off.", "The polarisation is averaged over about 0.1 eV, and is negative since it favours the minority spin.", "The magnetic order is undecided, since no other order was obtained on this structure. The values are for the one that reached it.", "This is the lowest state found from 13 collinear starts. The list's distances and energies, per magnetic atom, are from rougher runs with fewer k-points, on the structure to which parallel spins first relaxed. The lowest of them is this state. The list leaves out further states, from +7.2 up. The atoms that count as magnetic here are 2/7 of the Ni.", "Parallel spins gain 10.0 meV per magnetic atom by a distortion that changes the crystal's symmetry, to which an opposed start led. No other order was obtained there, so none is compared with it.", "A distortion to a lower symmetry shifts atoms by up to 0.01 Å, which is averaged out in the structure that is given."]}}